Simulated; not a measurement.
{"formula": "Sn3Te2S", "space_group": "C2/c", "property": "Mössbauer parameters", "of": {"nucleus": "119Sn"}, "method": {"name": "r²SCAN+rVV10", "program": "dft", "known_error": "These runs use's own PAW data, which differ from the ground state's."}, "notes": ["The parameters are for atoms at rest. Velocities are for the γ ray of 23.87 keV. The splitting has the sign of eQVzz, for the excited level's tabulated quadrupole moment Q of −132 mb (Stone, IAEA, INDC(NDS)-0833, 2021). A site's number counts its element's sites in the structure's order.", "The isomer shift is against CaSnO₃ or SnO₂, from the density at the nucleus by a straight line that is fitted to the measured shifts of 27 sites. How well it ranks similar crystals hasn't been tested.", "Spin–orbit coupling is left out, which can move the gradients at and beside Sn and Te. In our tests it moved some heavy elements' by next to nothing, and Bi's in Bi₂Se₃ by over half."], "caution": "The crystal's structure or ground state is in some doubt; see the notes after the results.", "structure": {"cell": {"a": 7.411, "b": 13.392, "c": 7.551, "beta": 110.42}, "sites": [["Sn", "4c", 0.25, 0.25, 0], ["Sn", "8f", 0.2234, 0.0779, 0.5134], ["Te", "4e", 0, 0.2643, 0.25], ["Te", "4e", 0, 0.5804, 0.25], ["S", "4e", 0, 0.8983, 0.25]], "relaxed_in": "r²SCAN+rVV10", "starting_structure": "a calculated one from the Alexandria database"}, "values": {"sites": {"Sn1": {"isomer_shift_mm_per_s": 3.54, "quadrupole_splitting_mm_per_s": -0.67, "Vzz_1e21_V_per_m2": 7.87, "asymmetry": 0.36, "Vzz_axis": "towards a neighbouring S"}, "Sn2": {"isomer_shift_mm_per_s": 3.56, "quadrupole_splitting_mm_per_s": 0.45, "Vzz_1e21_V_per_m2": -4.98, "asymmetry": 0.71, "Vzz_axis": "at 86° to its shortest bond (to S)"}}, "mean_isomer_shift_mm_per_s": 3.55}, "ground_state": {"method": "r²SCAN+rVV10", "program": "dft", "energy_above_hull_meV_per_atom": 68, "magnetic_order": "none"}, "notes_on_the_results": {"notes": ["By Löwdin's projections in the DFT code, Sn1's valence shell holds 1.86 s and 1.89 p electrons, of which the p orbital along the axis of Vzz holds 0.56 electrons, and the two across it 0.66 each on average; Sn2's valence shell holds 1.88 s and 1.86 p electrons, of which the p orbital along the axis of Vzz holds 0.66 electrons, and the two across it 0.60 each on average. These counts move charge from anions to cations, so they compare only between sites with like neighbours, and to about 0.03 electron. In our tests an imbalance of under 0.2 electron followed the gradient poorly. In a few test crystals an s electron was worth about +3.6 mm/s of shift, and a p electron −0.4.", "The remaining notes are on the crystal's structure and ground state.", "The ground state's bands, in r²SCAN+rVV10, touch or overlap only slightly, and that functional can close a real gap."]}, "run_times": {"this_property": ["r²SCAN+rVV10 single point with electric field gradients (12 atoms, 576 k-points): 68 s on 16 vCPUs (Intel Xeon).", "r²SCAN+rVV10 single point with electric field gradients on a coarser k-mesh as a check (12 atoms, 294 k-points): 78 s on 4 vCPUs (Intel Xeon).", "r²SCAN+rVV10 single point (12 atoms, 5×5×5 k-mesh): 15 s on 16 vCPUs (AMD EPYC).", "Together these used 27 vCPU-minutes."]}}